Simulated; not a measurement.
{"formula": "LaCeBr6", "space_group": "Amm2", "property": "relaxed structure and formation energy", "method": {"name": "r²SCAN+rVV10", "program": "dft", "known_error": "On layered crystals in our tests, it missed measured formation enthalpies by 0.08 eV per atom and volumes by 1.9% on average. Its competing phases and elements may have used any of our builds. Put on one zero, their energies agreed within 0.13 meV per atom in nine of ten, but about one magnetic run in fifty ended in another state."}, "notes": ["A learned potential took the relaxation's first steps, and DFT finished it. No distortion of lower symmetry was looked for, except any that an order of spins or orbitals brings, so the crystal may be unstable against one.", "The hull is built from a list of measured and predicted phases of these elements, in the same method. Most of those were relaxed by a learned potential and then loosely by DFT, which in a few left the potential's cell as it was.", "A label such as Br1 counts that element's sites, in the structure's order.", "The formation energy is relative to double hcp La, fcc Ce and solid Br₂.", "r²SCAN leaves the 4f electron of trivalent Ce at the Fermi level, which can make an insulator a metal. A partly filled 4f shell has several states in r²SCAN, and a calculation can end in one that is up to 0.1 eV per atom above the lowest.", "Its gap is called direct or indirect in the zone of the magnetic cell, which is 4 times as large as the crystal's primitive cell and folds its bands.", "r²SCAN+rVV10 can choose the wrong magnetic order, or give one to a crystal that really has none.", "The moment on Ce is the spin alone, without the orbital moment, which opposes the spin and is usually larger."], "caution": "Some of these results are doubtful; see the notes after them.", "structure": {"cell": {"a": 9.235, "b": 4.221, "c": 12.494}, "sites": [["La", "2a", 0, 0, 0], ["Ce", "2b", 0.5, 0, 0.4889], ["Br", "2a", 0, 0, 0.6671], ["Br", "2b", 0.5, 0, 0.8247], ["Br", "4c", 0.1872, 0, 0.3879], ["Br", "4c", 0.3153, 0, 0.1011]], "relaxed_in": "r²SCAN+rVV10", "before_relaxation": {"source": "a calculated one from the Open Quantum Materials Database", "space_group": "Amm2", "cell": {"a": 9.291, "b": 4.194, "c": 13.022}, "sites": [["La", "2a", 0, 0, 0], ["Ce", "2b", 0.5, 0, 0.4873], ["Br", "2a", 0, 0, 0.6608], ["Br", "2b", 0.5, 0, 0.8262], ["Br", "4c", 0.185, 0, 0.3889], ["Br", "4c", 0.315, 0, 0.0983]]}}, "values": {"formation_energy_eV_per_atom": -2.232, "energy_above_hull_meV_per_atom": 10, "cohesive_energy_eV_per_atom": 4.42, "band_gap_eV": 1.05, "gap_is_direct": false, "least_direct_gap_eV": 1.06, "density_g_per_cm3": 5.17, "volume_Å3_per_atom": 30.44, "magnetic_order": "antiferromagnetic", "kind_of_order_is_decided_in_this_method": false, "net_moment_μB_per_formula_unit": 0.0, "dimensions_of_bonding": 2, "is_polar": true, "nearest_neighbours_Å": {"Ce–Br": 2.94, "La–Br": 2.97}, "neighbours": {"La": "8 Br (2 at 2.97, 4 at 3.07 and 2 at 3.17 Å) [1 more Br at 4.16 Å]", "Ce": "8 Br (2 at 2.94, 4 at 3.05 and 2 at 3.15 Å)", "Br1": "2 La at 2.97 Å (91° apart)", "Br2": "2 Ce at 2.94 Å (92° apart)", "Br3": "2 La at 3.07 Å and 1 Ce at 3.15 Å", "Br4": "2 Ce at 3.05 Å and 1 La at 3.17 Å"}, "lowest_mixture_of_other_formulas": [{"formula": "CeBr3", "space_group": "P6_3/m", "share_of_atoms": 0.5, "formation_energy_eV_per_atom": -2.185, "structure_is_from": "the Materials Project"}, {"formula": "LaBr3", "space_group": "P6_3/m", "share_of_atoms": 0.5, "formation_energy_eV_per_atom": -2.301, "structure_is_from": "the Materials Project"}], "energy_above_that_mixture_meV_per_atom": 10}, "notes_on_the_results": {"notes": ["Through its 8 Br, La shares faces with 2 La, and edges with 4 Ce. Through its 8 Br, Ce shares faces with 2 Ce, and edges with 4 La.", "The strongest bonds, judged by their lengths, form layers, and the shortest contact between those is Br–Br at 3.77 Å.", "Another structure of this formula, one from OQMD in space group P-6, lies 8 meV per atom above the crystal.", "The magnetic order is undecided, since the states that were compared may fill their orbitals differently.", "Beside the open 4f shell of trivalent Ce, the gap in r²SCAN+rVV10 usually opens at the 4f levels, and one of this size was typically a third of HSE06's in our tests."]}, "run_times": {"relaxation_and_ground_state": ["The learned potential PET-MAD, first guess at the structure, which DFT may not use (8 atoms): 14 s on 4 vCPUs (Intel Xeon).", "r²SCAN+rVV10 single point, 6 runs (spin-polarised): from 60 s (8 atoms, 80 k-points, light settings) to 2.6 min (8 atoms, 48 k-points) on 4 vCPUs (Intel Xeon), summing to 10 min.", "r²SCAN+rVV10 single point, 3 runs (spin-polarised): from 46 s (16 atoms, 24 k-points, light settings) to 94 s (8 atoms, 192 k-points) on 16 vCPUs (Intel Xeon), summing to 3.2 min.", "r²SCAN+rVV10 relaxation, 4 runs (spin-polarised): from 2.4 min (16 atoms, 20 k-points, 8 steps) to 4.1 min (8 atoms, 80 k-points, 7 steps) on 16 vCPUs (Intel Xeon), summing to 12 min.", "r²SCAN+rVV10 single point (8 atoms, 48 k-points, light settings): 10 s on 4 vCPUs (Intel Xeon).", "r²SCAN+rVV10 single point (32 atoms, 20 k-points, spin-polarised, light settings): 68 s on 16 vCPUs (Intel Xeon).", "r²SCAN+rVV10 relaxation (32 atoms, 60 k-points, spin-polarised, 5 steps): 4.6 min on 16 vCPUs (Intel Xeon).", "r²SCAN+rVV10 single point with band energies, 2 runs (32 atoms, 60 k-points, bands at 42 k-points, spin-polarised): 3.2 to 4.8 min each on 16 vCPUs (Intel Xeon).", "Together these used 8.4 vCPU-hours."]}}